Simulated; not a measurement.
{"material": "amorphous SiO₂/largely crystalline HfO₂ with an oxide layer of 75% Y and 25% Lu", "family": "dipole layers between amorphous silica and largely crystalline hafnia", "design": {"dopant": "Y", "codopant": "Lu", "share": 25}, "added_cations_1e14_per_cm2": {"Lu": 1.81, "Y": 5.44}, "method": "Learned potentials made this structure. NEP89 quenched the two films, and PET-MAD relaxed them, and then, with every mass set to 25 u, melted the middle of the stack at 5000 K, held it at 3200 K for 4.5 ps, cooled it to 1400 K in 9 ps and then to 100 K, and relaxed it. r²SCAN at 500 eV (PAW, Γ point, dipole correction) then relaxed it for up to 12 steps, towards 0.12 eV/Å. Atoms tagged 0 stayed where the potentials put them, and those tagged 2 moved as one body. The undoped stacks' and crystalline oxides' values were calculated beforehand in the DFT code, with the same PAW files. A threshold shift is the vacuum step of a blank, which is the same stack with a layer of HfO₂, less this stack's.", "check_against_measurements": "This method missed its check: for six elements, differences between mean shifts were 0.32 V off, where 0.25 was allowed and predicting no change gives 0.44. That supports a large change's direction, and not its size. The other quantities are unchecked. No measured shift was compared for Lu. Measured with Y alone, in other stacks: −0.14 V for 0.1 nm of its oxide, and −0.22 V for 0.7 nm (Zheng et al., IEEE Transactions on Electron Devices, 2022).", "limits": "There is no silicon channel, gate metal or fixed charge, and the layer was put at the interface by hand. The potentials have no explicit long-range electrostatics. PET-MAD's energies favour large dipoles more than r²SCAN's do, so it probably exaggerates differences between layers. The slab's free faces can set its gap. The melt's height is fixed by an assumed volume for each oxide, which the added thickness mostly repeats.", "note": "This is one small glass. Its step scatters from glass to glass by 0.6 to 1.2 V, depending on the layer, so only the mean of many is a prediction. A state's shares are as the DFT code divides it among the atoms, and another division would give other shares.", "zero_of_the_shifts": "The blank only adds HfO₂ to HfO₂, which should shift nothing, yet its vacuum step lies 0.26 ± 0.05 V from that of the stack with no layer, for an unknown cause. So the zero of these shifts is unsure by about that much, and those from the blank were mostly more negative than the measured ones.", "threshold_shift_of_all_cells_V": {"mean": -0.288, "standard_error": 0.077, "cells": 128, "mean_from_the_stack_with_no_layer": -0.024}, "r2SCAN": {"vacuum_step_hafnia_less_silica_eV": -0.882, "slab_gap_eV": 4.21, "highest_filled_state_shares": {"O": 0.91, "Si": 0.0, "Hf": 0.02, "Lu": 0.05, "Y": 0.03}, "lowest_empty_state_shares": {"O": 0.39, "Si": 0.0, "Hf": 0.61, "Lu": 0.0, "Y": 0.0}, "threshold_shift_V": -0.94, "largest_force_left_eV_per_angstrom": 0.078, "dopants": {"Lu": {"effective_coordination_number": 5.6, "oxygen_bond_angstrom": 2.224, "share_of_its_oxygens_on_Si": 0.09, "share_of_its_oxygens_on_Hf": 0.91}, "Y": {"effective_coordination_number": 5.07, "oxygen_bond_angstrom": 2.265, "share_of_its_oxygens_on_Si": 0.24, "share_of_its_oxygens_on_Hf": 0.71}}, "Si_O_Si_bridges": 45, "oxygens_on_one_Si": 6, "O_O_bonds": 0}, "structure_from_the_learned_potentials": {"cell_angstrom": [10.5, 10.5, 29.0], "elements": "O O Si O O O O O O Si Si Si Si O O Si O Si O O O Si Si O O Si O O Si O O O O Si O Si Si O O Si O O O O O O O O Si O O O Si O O O O Si Si Si Si O Si Si O O O O O Si O O Hf O O Hf O Hf Hf O O O Hf Hf O O Hf O Hf O Hf O O O Hf O Hf O O O O O Hf O O O O O O O O O O O O O O O O Hf O O Hf Hf O O O Hf O O Hf Hf O O O Hf O O Hf Hf O Hf Hf Hf Lu Y O O Y Y O O O O O Y O O O O Y Lu Y O", "tags": "11001001010010001110111011101010100111100110100101100101011000010011101021212121212121112222221211111221222211121111211111121122221122221221212211111111111111111111", "positions_angstrom": [[9.565, 0.652, 13.839], [4.383, 8.697, 9.798], [0.344, 5.976, 6.103], [9.718, 9.804, 5.292], [3.417, 3.956, 10.006], [4.152, 6.838, 7.79], [7.251, 0.693, 5.176], [9.709, 4.478, 11.266], [0.529, 8.757, 7.411], [8.458, 10.138, 10.493], [0.458, 9.596, 8.783], [3.5, 6.407, 6.363], [6.772, 3.717, 12.936], [6.832, 5.11, 6.653], [0.654, 3.058, 7.835], [5.507, 4.121, 6.522], [7.096, 10.369, 9.652], [9.0, 7.832, 12.269], [8.049, 5.365, 9.147], [6.113, 8.684, 7.796], [3.034, 1.971, 8.344], [4.216, 2.871, 9.064], [8.315, 5.161, 10.748], [4.323, 5.068, 5.906], [0.125, 8.019, 12.043], [1.3, 9.057, 11.55], [1.736, 2.578, 16.465], [5.189, 3.599, 8.03], [1.437, 1.986, 8.712], [5.562, 2.706, 5.65], [7.158, 4.233, 11.422], [8.28, 10.356, 7.38], [7.966, 3.09, 13.858], [6.818, 10.139, 8.063], [4.544, 0.043, 5.26], [10.103, 1.055, 12.38], [2.416, 3.308, 11.118], [4.723, 0.033, 11.856], [9.524, 9.399, 9.533], [5.759, 1.071, 5.813], [3.595, 9.379, 7.41], [5.345, 7.963, 12.147], [5.064, 1.972, 10.117], [9.48, 6.137, 7.033], [0.252, 2.507, 12.734], [8.721, 3.647, 7.384], [3.735, 7.748, 5.401], [1.482, 9.09, 9.92], [0.486, 8.895, 5.776], [1.333, 2.42, 10.268], [8.367, 6.645, 11.378], [1.92, 6.02, 6.581], [4.563, 8.34, 8.214], [6.406, 5.054, 13.804], [1.916, 9.595, 5.332], [5.738, 2.434, 12.704], [0.292, 7.362, 5.207], [4.349, 8.953, 11.428], [4.736, 1.642, 11.676], [8.717, 0.44, 5.908], [3.476, 9.358, 5.782], [0.119, 4.393, 5.625], [10.071, 3.192, 6.619], [0.173, 4.139, 12.533], [9.642, 1.796, 5.906], [0.574, 0.648, 8.407], [2.807, 8.725, 12.026], [9.062, 1.025, 11.128], [3.262, 2.262, 12.041], [8.234, 5.179, 7.52], [8.242, 9.19, 11.781], [5.866, 0.78, 7.409], [6.598, 5.849, 22.297], [8.264, 5.835, 18.216], [4.849, 6.962, 22.006], [6.439, 6.918, 17.987], [6.597, 4.476, 23.769], [4.992, 4.283, 19.696], [1.351, 3.185, 23.397], [8.241, 0.722, 18.368], [3.1, 4.476, 23.768], [10.187, 0.346, 20.119], [8.35, 8.436, 23.393], [2.966, 1.439, 17.823], [1.352, 9.691, 21.81], [0.922, 9.25, 15.076], [8.319, 4.558, 19.743], [1.456, 0.093, 18.04], [3.098, 5.849, 22.295], [3.099, 9.726, 23.769], [10.099, 0.602, 22.293], [10.099, 4.479, 23.77], [3.099, 2.035, 23.824], [6.599, 7.285, 23.822], [1.42, 9.402, 19.68], [1.351, 4.44, 21.813], [10.109, 6.956, 18.294], [3.145, 0.409, 15.916], [7.458, 10.215, 15.216], [6.543, 1.889, 16.433], [6.429, 0.338, 20.162], [8.347, 4.44, 21.814], [8.35, 3.185, 23.397], [10.077, 5.699, 20.176], [10.099, 2.037, 23.821], [3.098, 7.285, 23.82], [4.849, 1.714, 22.007], [10.099, 7.288, 23.821], [9.8, 3.268, 19.425], [9.889, 0.699, 16.278], [1.471, 7.965, 18.037], [8.348, 9.69, 21.809], [6.82, 3.218, 19.502], [10.128, 8.336, 19.872], [4.487, 2.67, 18.609], [3.174, 0.241, 20.047], [8.349, 6.965, 22.006], [6.692, 8.416, 19.373], [6.53, 5.668, 20.189], [6.389, 1.557, 18.447], [8.87, 8.532, 17.734], [10.09, 6.429, 16.264], [8.32, 1.679, 15.368], [6.599, 0.6, 22.296], [1.781, 2.512, 19.097], [3.096, 5.245, 20.046], [10.098, 9.728, 23.763], [1.35, 8.436, 23.393], [4.849, 9.687, 21.812], [1.351, 1.717, 22.006], [8.457, 9.587, 19.564], [1.115, 4.174, 19.782], [4.85, 4.438, 21.811], [6.6, 2.035, 23.823], [6.6, 9.726, 23.768], [4.85, 8.433, 23.395], [4.564, 8.033, 17.904], [8.349, 1.716, 22.005], [3.099, 0.6, 22.297], [3.077, 6.632, 18.396], [1.349, 6.965, 22.004], [4.77, 9.398, 19.62], [10.098, 5.851, 22.297], [4.85, 3.184, 23.395], [10.288, 1.569, 18.223], [2.707, 8.524, 15.943], [3.117, 8.127, 19.957], [9.15, 3.339, 16.306], [5.364, 0.038, 15.642], [9.26, 8.954, 15.569], [1.708, 4.441, 12.018], [0.869, 0.044, 12.093], [4.933, 5.521, 18.139], [8.52, 7.572, 13.805], [4.673, 8.627, 14.976], [8.461, 5.156, 15.292], [1.212, 5.354, 18.187], [6.949, 6.829, 16.088], [4.905, 0.176, 17.926], [2.776, 6.317, 16.333], [1.19, 4.836, 16.007], [1.124, 0.86, 15.085], [6.101, 7.304, 14.009], [10.424, 4.834, 13.964]]}, "structure_after_r2SCAN": {"cell_angstrom": [10.5, 10.5, 29.0], "elements": "O O Si O O O O O O Si Si Si Si O O Si O Si O O O Si Si O O Si O O Si O O O O Si O Si Si O O Si O O O O O O O O Si O O O Si O O O O Si Si Si Si O Si Si O O O O O Si O O Hf O O Hf O Hf Hf O O O Hf Hf O O Hf O Hf O Hf O O O Hf O Hf O O O O O Hf O O O O O O O O O O O O O O O O Hf O O Hf Hf O O O Hf O O Hf Hf O O O Hf O O Hf Hf O Hf Hf Hf Lu Y O O Y Y O O O O O Y O O O O Y Lu Y O", "tags": "11001001010010001110111011101010100111100110100101100101011000010011101021212121212121112222221211111221222211121111211111121122221122221221212211111111111111111111", "positions_angstrom": [[9.479, 0.54, 13.614], [4.352, 8.703, 9.774], [0.344, 5.976, 6.103], [9.718, 9.804, 5.292], [3.478, 3.892, 10.014], [4.152, 6.838, 7.79], [7.251, 0.693, 5.176], [9.775, 4.443, 11.115], [0.529, 8.757, 7.411], [8.461, 10.076, 10.425], [0.458, 9.596, 8.783], [3.5, 6.407, 6.363], [6.826, 3.56, 12.849], [6.832, 5.11, 6.653], [0.654, 3.058, 7.835], [5.507, 4.121, 6.522], [7.075, 10.343, 9.647], [9.004, 7.763, 12.171], [8.015, 5.348, 9.117], [6.113, 8.684, 7.796], [3.037, 1.971, 8.261], [4.225, 2.814, 9.03], [8.339, 5.092, 10.687], [4.323, 5.068, 5.906], [0.127, 7.953, 11.941], [1.32, 8.992, 11.522], [1.705, 2.329, 16.118], [5.189, 3.599, 8.03], [1.456, 1.976, 8.677], [5.562, 2.706, 5.65], [7.238, 4.102, 11.352], [8.28, 10.356, 7.38], [8.001, 2.915, 13.767], [6.818, 10.139, 8.063], [4.544, 0.043, 5.26], [10.108, 0.999, 12.23], [2.468, 3.241, 11.11], [4.724, -0.071, 11.881], [9.511, 9.322, 9.465], [5.759, 1.071, 5.813], [3.595, 9.379, 7.41], [5.374, 7.838, 12.022], [5.026, 1.833, 10.046], [9.48, 6.137, 7.033], [0.252, 2.431, 12.599], [8.721, 3.647, 7.384], [3.735, 7.748, 5.401], [1.496, 9.096, 9.9], [0.486, 8.895, 5.776], [1.396, 2.365, 10.241], [8.365, 6.581, 11.288], [1.92, 6.02, 6.581], [4.563, 8.34, 8.214], [6.41, 4.862, 13.713], [1.916, 9.595, 5.332], [5.8, 2.284, 12.597], [0.292, 7.362, 5.207], [4.353, 8.856, 11.403], [4.748, 1.527, 11.618], [8.717, 0.44, 5.908], [3.476, 9.358, 5.782], [0.119, 4.393, 5.625], [10.071, 3.192, 6.619], [0.169, 4.059, 12.417], [9.642, 1.796, 5.906], [0.574, 0.648, 8.407], [2.814, 8.626, 12.003], [9.124, 0.977, 10.948], [3.3, 2.181, 12.027], [8.234, 5.179, 7.52], [8.255, 9.136, 11.709], [5.866, 0.78, 7.409], [6.506, 5.539, 21.96], [8.2, 5.431, 17.827], [4.757, 6.652, 21.669], [6.359, 6.62, 17.794], [6.505, 4.166, 23.432], [4.907, 3.976, 19.365], [1.259, 2.875, 23.06], [8.15, 0.427, 18.017], [3.008, 4.166, 23.431], [10.104, 0.055, 19.778], [8.258, 8.126, 23.056], [2.907, 1.158, 17.486], [1.26, 9.381, 21.474], [0.893, 8.986, 14.772], [8.245, 4.2, 19.402], [1.41, -0.196, 17.692], [3.006, 5.539, 21.958], [3.007, 9.416, 23.432], [10.007, 0.292, 21.956], [10.007, 4.169, 23.433], [3.008, 1.725, 23.487], [6.508, 6.975, 23.485], [1.333, 9.123, 19.352], [1.259, 4.13, 21.477], [10.043, 6.651, 18.048], [3.103, 0.16, 15.579], [7.422, 9.956, 15.015], [6.431, 1.663, 16.116], [6.339, 0.052, 19.827], [8.256, 4.13, 21.478], [8.258, 2.875, 23.06], [9.977, 5.398, 19.836], [10.007, 1.727, 23.484], [3.006, 6.975, 23.483], [4.757, 1.404, 21.67], [10.007, 6.978, 23.484], [9.748, 2.93, 19.238], [9.87, 0.378, 16.003], [1.374, 7.68, 17.748], [8.256, 9.38, 21.472], [6.726, 2.908, 19.17], [10.054, 8.049, 19.597], [4.409, 2.372, 18.285], [3.092, -0.041, 19.725], [8.257, 6.655, 21.669], [6.604, 8.121, 19.15], [6.467, 5.371, 19.83], [6.295, 1.256, 18.106], [8.737, 8.191, 17.512], [10.052, 6.185, 16.036], [8.281, 1.404, 15.193], [6.507, 0.29, 21.96], [1.711, 2.236, 18.741], [3.016, 4.951, 19.74], [10.006, 9.418, 23.426], [1.258, 8.125, 23.056], [4.757, 9.377, 21.475], [1.259, 1.407, 21.67], [8.37, 9.308, 19.255], [1.048, 3.873, 19.463], [4.758, 4.128, 21.475], [6.508, 1.725, 23.486], [6.508, 9.416, 23.431], [4.758, 8.123, 23.059], [4.513, 7.733, 17.644], [8.257, 1.406, 21.669], [3.007, 0.29, 21.961], [3.004, 6.354, 18.114], [1.257, 6.655, 21.668], [4.688, 9.119, 19.297], [10.006, 5.541, 21.961], [4.758, 2.874, 23.058], [10.217, 1.315, 17.91], [2.675, 8.281, 15.673], [3.022, 7.842, 19.652], [9.093, 2.969, 16.285], [5.294, -0.145, 15.221], [9.253, 8.705, 15.414], [1.736, 4.367, 12.0], [0.916, -0.007, 12.075], [4.838, 5.218, 17.831], [8.514, 7.458, 13.676], [4.652, 8.386, 14.761], [8.384, 4.876, 15.34], [1.161, 5.069, 17.885], [6.883, 6.581, 15.906], [4.822, -0.12, 17.576], [2.734, 6.08, 16.046], [1.202, 4.59, 15.712], [1.097, 0.594, 14.776], [6.145, 7.095, 13.86], [10.337, 4.689, 13.844]]}, "run_times": ["melt and quench of 2 cells with the learned potential PET-MAD, 64 runs (164 atoms): 2,551 to 5,134 s each on 4 vCPUs (AMD EPYC, Intel Xeon).", "r²SCAN relaxation, 128 runs (164 atoms): 140 to 786 s each on 16 vCPUs (AMD EPYC, Intel Xeon).", "HSE06 single point, 4 runs (164 atoms): 558 to 772 s each on 16 vCPUs (AMD EPYC)."]}